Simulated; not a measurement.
{"formula": "LaWN3", "space_group": "R3c", "property": "relaxed structure and formation energy", "method": {"name": "r²SCAN", "program": "our DFT code", "known_error": "On compounds other than oxides and halides in our tests, it missed measured formation enthalpies by 0.06 eV per atom and volumes by 1.6% on average. Its competing phases and elements may have used one too. Put on one zero, their energies agreed within 0.13 meV per atom in nine of ten, but about one magnetic run in fifty ended in another state."}, "notes": ["A learned potential took the relaxation's first steps, and DFT finished it. No distortion of lower symmetry was looked for, except any that an order of spins or orbitals brings, so the crystal may be unstable against one.", "The values with spin–orbit coupling rest on a further run, with no atom moved. All the others leave it out. In our tests on six compounds, our DFT code and VASP differed by 0.01 eV per atom on average in the coupling's effect on the formation energy.", "The hull is built from a list of measured and predicted phases of these elements, in the same method. Most of those were relaxed by a learned potential and then loosely by DFT, which in a few left the potential's cell as it was.", "In our tests the cohesive energies of 22 transition metals missed by 0.4 eV per atom on average, and a compound carries its elements' errors in proportion.", "The formation energy is relative to double hcp La, bcc W and N₂ molecules.", "The relaxed crystal is itself among the listed phases, one from the Materials Project.", "The gap in r²SCAN is typically 20 to 30% too narrow, by our tests."], "values": {"formation_energy_eV_per_atom": -1.22, "energy_above_hull_meV_per_atom": 0, "cohesive_energy_eV_per_atom": 6.47, "band_gap_eV": 1.47, "gap_is_direct": false, "least_direct_gap_eV": 1.69, "density_g_per_cm3": 9.34, "volume_Å3_per_atom": 12.97, "magnetic_order": "none", "formation_energy_with_spin_orbit_eV_per_atom": -1.209, "band_gap_with_spin_orbit_eV": 1.38, "least_direct_gap_with_spin_orbit_eV": 1.61, "dimensions_of_bonding": 3, "is_polar": true, "nearest_neighbours_Å": {"W–N": 1.88, "La–N": 2.57}, "neighbours": {"La": "12 N (6 at 2.57 to 2.65 and 6 at 3.07 to 3.13 Å), 8 W at 3.45 to 3.51 Å and 6 La at 4.02 Å [distorted LaN₁₂ cuboctahedron]", "W": "6 N (3 at 1.88 and 3 at 2.20 Å) and 8 La at 3.45 to 3.51 Å [WN₆ octahedron, uneven bonds, angles 81 to 100°]", "N": "2 W at 1.88 and 2.20 Å (159° apart) and 4 La (2 at 2.57 to 2.65 and 2 at 3.07 to 3.13 Å)"}, "lowest_mixture_of_other_formulas": [{"formula": "La2WN4", "space_group": "Fddd", "share_of_atoms": 0.7, "formation_energy_eV_per_atom": -1.408, "structure_is_by_analogy": true}, {"formula": "W2N3", "space_group": "Cm", "share_of_atoms": 0.25, "formation_energy_eV_per_atom": -0.562, "structure_is_from": "the Materials Project"}, {"formula": "N2", "space_group": "Pa-3", "share_of_atoms": 0.05, "formation_energy_eV_per_atom": -0.016, "structure_is_from": "the Materials Project"}], "energy_above_that_mixture_meV_per_atom": -93}, "measured": ["Measured: band gap 1.2 eV (powder).", "Measured: smallest direct gap 2.2 eV (powder)."], "structure": {"cell": {"a": 5.681, "c": 13.925}, "sites": [["La", "6a", 0, 0, 0], ["W", "6a", 0, 0, 0.2479], ["N", "18b", 0.0006, 0.4511, 0.0186]], "relaxed_in": "r²SCAN", "before_relaxation": {"source": "a calculated one from the Materials Project", "space_group": "R3c", "cell": {"a": 5.687, "c": 13.925}, "sites": [["La", "6a", 0, 0, 0], ["W", "6a", 0, 0, 0.2481], ["N", "18b", 0.0009, 0.4494, 0.0182]]}}, "notes_on_the_results": {"notes": ["Through its 12 N, La shares faces with 6 La and 8 W, and corners with 12 La. Through its 6 N, W shares faces with 8 La, and corners with 6 W (W–N–W 159°).", "Another structure of this formula, one from the Materials Project in space group Amm2, lies 15 meV per atom above the crystal.", "No moments survive from a start with parallel spins.", "The band gap is indirect, from the zone-boundary point k = (0, 0.5, 1) to a point near k = (0, 0.15, 0.17). The least direct gap lies at a point near k = (0, 0.13, 0.16). Here k is in the reciprocal axes of the conventional cell."]}, "run_times": {"relaxation_and_ground_state": ["Our DFT code, r²SCAN single point, 3 runs (10 atoms): from 3 s (4×4×4 k-mesh) to 30 s (7×7×7 k-mesh) on 4 vCPUs, summing to 43 s.", "Our DFT code, r²SCAN relaxation (10 atoms, 4×4×4 k-mesh, 7 steps): 10 s on 4 vCPUs (Intel Xeon 6975P-C).", "Our DFT code, r²SCAN single point with band energies, 4 runs (10 atoms, 4×4×4 k-mesh): from 7 s (bands at 38 k-points) to 21 s (bands at 47 k-points) on 4 vCPUs, summing to 52 s.", "Our DFT code, r²SCAN+SOC single point with band energies (10 atoms, 4×4×4 k-mesh, bands at 11 k-points): 20 s on 4 vCPUs (AMD EPYC 9R45).", "Together these used 8.3 vCPU-minutes."]}}